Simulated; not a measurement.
{"formula": "MgIn2SnAs4", "space_group": "I-42m", "property": "point defect", "of": {"defect": "Sb on Sn's site"}, "method": {"name": "HSE06 supercell at one k-point, with the atoms held where r²SCAN+rVV10 left them after a search in PBEsol, and corrected for its size", "program": "VASP 6.6.1, with our DFT code for the band gap and the permittivities, and pydefect 0.10.1 for the correction", "known_error": "Twenty donors' levels were 0.13 eV from measured ones on average, but the eight deeper than 0.1 eV were 0.3 off and the worst 1.2."}, "notes": ["Charges from +1 to −1 were calculated, in a supercell of 48 atoms whose images lie 11.3 Å apart. There, at one mean-value k-point, away from Γ, VASP relaxed eight defect structures with PBEsol, and then, with r²SCAN+rVV10, the best at each charge that the defect held. A relaxation stops, often at its first step in the second functional, once it is predicted to gain under 4 meV more in the first or 8 meV in the second, and that gain is counted. One that runs out of steps may have up to 50 meV left. The size correction (after Kumagai and Oba) uses a static permittivity of 13.5 to 13.7 by axis.", "Only the nearest neighbours are listed, so longer bonds may be left out.", "A shallow level's depth isn't the hybrid's own, since the model takes its mass and permittivity from the study in r²SCAN."], "caution": "The crystal's structure or ground state is in some doubt; see the notes after the results.", "values": {"host_band_gap_eV": 0.92, "stable_charges": [1, 0], "transition_levels": [{"charges": "+1/0", "above_valence_band_eV": 0.92, "below_conduction_band_eV": 0.0, "kind": "shallow donor"}]}, "structure": {"cell": {"a": 6.075, "c": 12.02}, "sites": [["Mg", "2a", 0, 0, 0], ["In", "4d", 0, 0.5, 0.25], ["Sn", "2b", 0, 0, 0.5], ["As", "8i", 0.2493, 0.2493, 0.1229]], "relaxed_in": "r²SCAN+rVV10", "starting_structure": "a calculated one, made by putting other elements into a structure from the Materials Project or the Crystallography Open Database and relaxing it with the learned potential PET-OMat"}, "ground_state": {"method": "r²SCAN+rVV10", "program": "our DFT code", "energy_above_hull_meV_per_atom": 0, "magnetic_order": "none"}, "notes_on_the_results": {"notes": ["VASP then ran HSE06 on two of the defect's structures and on the perfect cell, with the atoms held. Those are the states that were stable in r²SCAN or might become so, and the hybrid hasn't tested any other charge. The valence-band top is the perfect cell's highest level, moved by r²SCAN's step from its k-point to the true top, and the gap of 0.9 eV is HSE06's by our DFT code. These values leave out spin–orbit coupling, which narrows the ground state's gap by 0.10 eV.", "As the Fermi level rises through the gap, the defect's charge goes from +1 to 0. (+1/0) is shallow: no deeper state of its electron was found, and a hydrogen-like model with a calculated band mass of 0.077 free-electron masses binds it by under 0.01 eV. No negative state was found to be stable in the gap.", "Counting from the valence-band top, the study from r²SCAN+rVV10's energies, in the same gap, has (+1/0) shallow, under 0.01 eV from the conduction-band bottom by a hydrogen-like model.", "At a charge of +1, it has 4 As at 2.61 Å, where Sn had 4 As at 2.61 Å.", "The remaining notes are on the crystal's structure and ground state.", "At its size, the gap in r²SCAN+rVV10 is typically 20 to 40% too narrow, by our tests, and can be under half the real one."]}, "run_times": {"this_property": ["Our DFT code, r²SCAN single point, 2 runs (8 atoms): 7 s (75 k-points) and 7 s (200 k-points) on 4 vCPUs.", "Our DFT code, r²SCAN single point with band energies, 3 runs (8 atoms): from 8 s (5×5×5 k-mesh, bands at 3 k-points) to 20 s (5×5×5 k-mesh, bands at 70 k-points) on 4 vCPUs, summing to 36 s.", "Our DFT code, HSE06 single point (8 atoms, 75 k-points): 20 s on 16 vCPUs (AMD EPYC).", "Our DFT code, r²SCAN DFPT Γ-point phonons, permittivity and Born charges with their ground state (8 atoms, 200 k-points, further k-points of its own for the field's response): 6 s on one H100 GPU.", "pydefect, finite-size charge corrections, 12 runs: 2 to 3 s each on 4 vCPUs (AMD EPYC), summing to 28 s.", "Its runs, timed or not, include those on the perfect crystal, and the semilocal search for the defect's structures."]}}